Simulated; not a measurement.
{"formula": "Cs3KZn2Sn2", "space_group": "Pm", "property": "relaxed structure and formation energy", "method": {"name": "r²SCAN", "program": "dft", "known_error": "On alloys and other crystals with few anions or none in our tests, it missed measured formation enthalpies by 0.05 eV per atom and volumes by 1.5% on average. Its competing phases and elements may have used any of our builds. Put on one zero, their energies agreed within 0.13 meV per atom in nine of ten, but about one magnetic run in fifty ended in another state."}, "notes": ["A learned potential took the relaxation's first steps, and DFT finished it. No distortion of lower symmetry was looked for, except any that an order of spins or orbitals brings, so the crystal may be unstable against one.", "The values with spin–orbit coupling rest on a further run, with no atom moved. All the others leave it out.", "The hull is built from a list of measured and predicted phases of these elements, in the same method. Most of those were relaxed by a learned potential and then loosely by DFT, which in a few left the potential's cell as it was.", "A label such as Cs1 counts that element's sites, in the structure's order.", "The formation energy is relative to bcc Cs, bcc K, hcp Zn and grey Sn.", "Our list of phases has no other structure of this formula, so none was compared."], "caution": "Some of these results are doubtful; see the notes after them.", "values": {"formation_energy_eV_per_atom": -0.249, "energy_above_hull_meV_per_atom": 9, "cohesive_energy_eV_per_atom": 1.79, "band_gap_eV": 0.71, "gap_is_direct": true, "least_direct_gap_eV": 0.71, "density_g_per_cm3": 3.99, "volume_Å3_per_atom": 41.95, "magnetic_order": "none", "formation_energy_with_spin_orbit_eV_per_atom": -0.25, "band_gap_with_spin_orbit_eV": 0.71, "least_direct_gap_with_spin_orbit_eV": 0.71, "dimensions_of_bonding": 3, "is_polar": true, "nearest_neighbours_Å": {"Zn–Sn": 2.57, "Cs–Zn": 3.86, "K–Zn": 3.86, "Cs–Sn": 3.87}, "neighbours": {"Cs1": "4 Zn (2 at 3.86 and 2 at 4.17 Å), 5 Cs (4 at 3.96 to 4.22 and 1 at 4.96 Å), 4 Sn (1 at 4.11, 1 at 4.16 and 2 at 4.36 Å) and 2 K at 4.30 Å [1 more Sn at 5.02 Å]", "Cs2": "4 Sn (2 at 3.87, 1 at 3.88 and 1 at 3.94 Å), 2 Zn at 3.90 Å, 5 Cs (4 at 3.96 to 4.35 and 1 at 4.96 Å) and 2 K at 4.43 Å [2 more Zn at 4.83 Å]", "Cs3": "4 Zn (2 at 3.89 and 2 at 4.09 Å), 3 K (1 at 3.90, 1 at 4.34 and 1 at 4.89 Å), 4 Sn (1 at 4.17, 1 at 4.21 and 2 at 4.29 Å) and 4 Cs (2 at 4.20 and 2 at 4.35 Å) [1 more Sn at 4.89 Å]", "K": "2 Zn at 3.86 Å, 4 Sn (2 at 3.88, 1 at 3.90 and 1 at 3.91 Å) and 7 Cs at 3.90 to 4.89 Å", "Zn": "2 Sn at 2.57 and 2.58 Å (175° apart), 2 Zn at 3.41 and 3.45 Å, 1 K at 3.86 Å and 5 Cs at 3.86 to 4.17 Å", "Sn1 and Sn2": "2 Zn at 2.57 to 2.58 Å (83 to 84° apart), 2 K at 3.88 to 3.91 Å and 6 Cs at 3.87 to 4.36 Å [1 more Cs at 4.89 to 5.02 Å]"}, "lowest_mixture_of_other_formulas": [{"formula": "Cs2ZnSn", "space_group": "Cmcm", "share_of_atoms": 0.5, "formation_energy_eV_per_atom": -0.258, "structure_is_from": "OQMD"}, {"formula": "CsKZnSn", "space_group": "P2_1/m", "share_of_atoms": 0.5, "formation_energy_eV_per_atom": -0.258, "structure_is_from": "OQMD"}], "energy_above_that_mixture_meV_per_atom": 9}, "structure": {"cell": {"a": 6.822, "b": 6.858, "c": 7.658, "beta": 110.48}, "sites": [["Cs", "1a", 0, 0, 0], ["Cs", "1a", 0.354, 0, 0.6863], ["Cs", "1b", 0.0868, 0.5, 0.3346], ["K", "1b", 0.7512, 0.5, 0.6559], ["Zn", "2c", 0.5415, 0.2484, 0.1754], ["Sn", "1a", 0.7541, 0, 0.4198], ["Sn", "1b", 0.3539, 0.5, 0.9205]], "relaxed_in": "r²SCAN", "before_relaxation": {"source": "a calculated one from the Open Quantum Materials Database", "space_group": "Pm", "cell": {"a": 7.133, "b": 6.976, "c": 7.345, "beta": 109.71}, "sites": [["Cs", "1a", 0, 0, 0], ["Cs", "1a", 0.3437, 0, 0.6755], ["Cs", "1b", 0.0313, 0.5, 0.3469], ["K", "1b", 0.695, 0.5, 0.6769], ["Zn", "2c", 0.516, 0.2494, 0.1836], ["Sn", "1a", 0.7512, 0, 0.4194], ["Sn", "1b", 0.3014, 0.5, 0.9306]]}}, "notes_on_the_results": {"notes": ["The crystal's relaxation moved far from the starting structure.", "No moments survive from a start with parallel spins.", "The band gap is direct, at Γ. The conduction bands are as low at the zone-boundary point k = (0, 0, 0.5), to within 0.01 eV. Here k is in the reciprocal axes of the conventional cell.", "At its size, the gap in r²SCAN is typically 20 to 40% too narrow, by our tests, and can be under half the real one."]}, "run_times": {"relaxation_and_ground_state": ["The learned potential PET-MAD, first guess at the structure, which DFT may not use (8 atoms): 12 s on 4 vCPUs (Intel Xeon).", "r²SCAN single point, 3 runs (8 atoms): from 14 s (36 k-points) to 49 s (128 k-points) on 4 vCPUs (Intel Xeon), summing to 96 s.", "r²SCAN relaxation, 2 runs (8 atoms): 8 s (120 k-points, 2 steps) and 18 s (64 k-points, 8 steps) on 16 vCPUs.", "r²SCAN single point with band energies (8 atoms, 72 k-points, bands at 126 k-points): 14 s on 16 vCPUs (AMD EPYC).", "r²SCAN single point with band energies (8 atoms, 72 k-points, bands at 20 k-points): 31 s on 4 vCPUs (Intel Xeon).", "r²SCAN+SOC single point with band energies (8 atoms, 36 k-points, bands at 12 k-points): 10 s on 16 vCPUs (AMD EPYC).", "Together these used 23 vCPU-minutes."]}}